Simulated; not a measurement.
{"formula": "ThOS", "space_group": "P4/nmm", "property": "infrared spectrum", "method": {"name": "r²SCAN, from the harmonic vibrations at Γ and the Born charges", "program": "dft", "known_error": "In our tests of r²SCAN on 200 measured infrared and Raman lines of 41 crystals, half of the frequencies were within 1.6% and nine in ten within 7%, soft ones worst, but no intensity was compared with a measurement."}, "notes": ["By symmetry, the optical modes are 2A1g + B1g + 3Eg, seen in Raman spectra alone; and 2A2u + 2Eu, seen in infrared spectra alone.", "Only a few kinds of bond are examined in naming a mode's motion, so it may also stretch others.", "The lines are at their harmonic, transverse frequencies. Stability away from Γ wasn't calculated. Intensities are areas, averaged over directions and for a mole of the formula as it's written. A relative one has the largest as 100, and is null where symmetry forbids the line. Brackets give the direction of the field that is absorbed. Only the main shares of the kinetic energy are given.", "The values leave out spin–orbit coupling.", "The remaining notes are on the crystal's structure and ground state.", "The gap in r²SCAN is typically 20 to 30% too narrow, by our tests.", "With spin–orbit coupling a gap in r²SCAN is usually too narrow, so it needn't be nearer the real one than the gap without."], "caution": "Some of these results are doubtful; see the notes after them.", "values": {"infrared_active_lines": 4, "strongest_line_cm-1": 173, "its_intensity_km_per_mol": 947, "total_intensity_km_per_mol": 2942, "highest_polar_longitudinal_frequency_cm-1": 580, "lines": [{"frequency_cm-1": 92, "symmetry": "Eg", "relative_intensity": null, "raman_active": true, "kinetic_energy": "Th 99%"}, {"frequency_cm-1": 169, "symmetry": "A1g", "relative_intensity": null, "raman_active": true, "kinetic_energy": "Th 99%"}, {"frequency_cm-1": 173, "symmetry": "Eu (⊥ c)", "relative_intensity": 100, "raman_active": false, "kinetic_energy": "S 84%"}, {"frequency_cm-1": 205, "symmetry": "A2u (∥ c)", "relative_intensity": 58, "raman_active": false, "kinetic_energy": "S 75%, Th 16%"}, {"frequency_cm-1": 230, "symmetry": "Eg", "relative_intensity": null, "raman_active": true, "kinetic_energy": "S 99%"}, {"frequency_cm-1": 281, "symmetry": "A1g", "relative_intensity": null, "raman_active": true, "kinetic_energy": "S 99%"}, {"frequency_cm-1": 300, "symmetry": "Eu (⊥ c)", "relative_intensity": 100, "raman_active": false, "kinetic_energy": "O 93%", "motion": "stretches Th–O"}, {"frequency_cm-1": 348, "symmetry": "B1g", "relative_intensity": null, "raman_active": true, "kinetic_energy": "O 100%", "motion": "stretches Th–O"}, {"frequency_cm-1": 445, "symmetry": "Eg", "relative_intensity": null, "raman_active": true, "kinetic_energy": "O 100%", "motion": "stretches Th–O"}, {"frequency_cm-1": 484, "symmetry": "A2u (∥ c)", "relative_intensity": 53, "raman_active": false, "kinetic_energy": "O 86%", "motion": "stretches Th–O"}]}, "structure": {"origin_choice": 2, "cell": {"a": 3.977, "c": 6.772}, "sites": [["Th", "2c", 0.25, 0.25, 0.1995], ["O", "2a", 0.75, 0.25, 0], ["S", "2c", 0.25, 0.25, 0.6393]], "relaxed_in": "r²SCAN", "starting_structure": "a measured one from the Crystallography Open Database"}, "ground_state": {"method": "r²SCAN", "program": "dft", "energy_above_hull_meV_per_atom": 0, "magnetic_order": "none"}, "notes_on_the_results": {"notes": ["The second strongest line, at 300 cm⁻¹, is 100% as strong as the strongest, so a small error could make them change places.", "The Born charges, as means over directions and each element's atoms, are 5.82 for Th, −3.20 for O and −2.61 for S."]}, "run_times": {"this_property": ["r²SCAN DFPT Γ-point phonons, permittivity and Born charges with their ground state (6 atoms, 128 k-points, further k-points of its own for the field's response): 46 s on 4 vCPUs (Intel Xeon)."]}}